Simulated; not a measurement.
{"formula": "ScTaO4", "space_group": "Pnc2", "property": "vacancy", "of": {"defect": "Ta vacancy", "charge": 0}, "method": {"name": "r²SCAN supercell, relaxed in a fixed cell", "program": "dft", "known_error": "In 25 pure metals the vacancy's energy was 0.3 eV from the measured one on average and up to 1.1 eV off, and five vacancies other than O's in compounds with a gap were 0.2 to 1.1 eV too low; no alloy or metallic compound was checked, and of magnetic compounds only two oxides, whose O vacancies were 0.3 and 0.9 eV too high."}, "notes": ["It is in a supercell of 96 atoms that repeats every 11.1 Å.", "In the compound the chemical potential of Ta is at most its element's, and wherever it is lower, the vacancy costs less by as much.", "Only the neutral defect was calculated, though in a crystal with a gap a charged one may cost less.", "The values leave out spin–orbit coupling.", "The remaining notes are on the crystal's structure and ground state.", "In a wide-gap oxide of Ti, V, Nb, Ta, Mo or W, the gap in r²SCAN is typically 0 to 15% below the measured edge of absorption, by our tests."], "caution": "Some of these results are doubtful; see the notes after them.", "values": {"formation_energy_with_its_atom_put_in_its_element_eV": 15.7, "the_same_with_no_atom_moved_eV": 19.85, "element_as": "bcc Ta (space group Im-3m)", "change_of_net_moment_muB": 1.0}, "structure": {"cell": {"a": 5.141, "b": 4.781, "c": 5.686}, "sites": [["Sc", "2a", 0, 0, 0], ["Ta", "2b", 0.5, 0, 0.354], ["O", "4c", 0.1862, 0.212, 0.2857], ["O", "4c", 0.342, 0.738, 0.5638]], "relaxed_in": "r²SCAN", "starting_structure": "a calculated one from the Alexandria database"}, "ground_state": {"method": "r²SCAN", "program": "dft", "energy_above_hull_meV_per_atom": 17, "magnetic_order": "none"}, "notes_on_the_results": {"notes": ["Relaxing moves the nearest atoms: 6 O by between 1.23 Å inwards and 0.27 Å outwards. That counts only the distance from the site, and the whole move is up to 2.56 Å. The distances that shorten by 0.4 Å or more, to under 3.6 Å, are 1 O–O from 2.91 to 1.33 Å, 1 O–O from 3.81 to 1.36 Å, 1 O–Sc from 4.60 to 3.04 Å, 1 O–Sc from 4.57 to 3.17 Å, 1 O–Sc from 5.53 to 3.20 Å, 1 O–Ta from 4.96 to 3.48 Å and 4 more, which may include new bonds.", "The crystal's gap in r²SCAN is 4.15 eV, and the vacancy leaves 1.0 empty states in it, about 1.7 eV above the valence band. Its filled levels lie up to about 0.2 eV above the valence band.", "Many real oxides, nitrides and halides trap a hole on one or two anions beside a cation's vacancy, and a functional without exact exchange tends to spread it. So such a vacancy's empty levels may lie much deeper in the gap, and nothing here shows that it is a shallow acceptor.", "A learned potential (PET-OMat) gave DFT its first guess. It also pushed the atoms around this vacancy to look for other minima, and the lowest that it reached in that way led DFT to a higher form. Nine further starting structures for DFT had a new bond or two between the vacancy's anions, or one anion moved into the empty site. Those gave no clearly lower form. Each guess in which two O had paired was also relaxed with spin on them from its first step. That gave the lowest form. Such a search can miss a still lower form. Also relaxed: the same site from a pushed guess, 0.58 eV higher (its largest move is O's 2.11 Å, its shortest new contact is O–O at 1.36 Å and its highest filled level lies about 0.6 eV above the valence band); the same site from a starting structure with bonded anions, 1.16 eV higher (its largest move is O's 1.80 Å, its shortest new contact is O–O at 1.29 Å and its highest filled level lies about 0.5 eV above the valence band); the same site from a starting structure with bonded anions, 1.81 eV higher (its largest move is O's 1.63 Å and its shortest new contact is O–O at 1.42 Å); the same site from a starting structure with an anion in the empty site, 2.06 eV higher; the same site from the undistorted crystal, 2.41 eV higher; the same site from a starting structure with bonded anions, 3.02 eV higher; the same site from a starting structure with bonded anions, 3.17 eV higher; the same site from a starting structure with bonded anions, 3.40 eV higher. Part of that comparison is only on the relaxation's coarser k-points.", "The remaining notes are on the crystal's structure and ground state.", "The crystal lies 17 meV per atom above another structure of this formula, one from the Materials Project in space group P2/c."]}, "run_times": {"this_property": ["The learned potential PET-OMat, relaxations of a supercell with a vacancy (95 atoms, 1 defect position): 1.9 min on 16 vCPUs (AMD EPYC).", "r²SCAN relaxation in a fixed cell, 22 runs (95 atoms, 4 k-points): from 40 s (spin-polarised, 5 steps) to 2.0 min (spin-polarised, 15 steps) on 16 vCPUs (AMD EPYC), summing to 22 min.", "r²SCAN single point, 21 runs (95 atoms, spin-polarised): from 22 s (4 k-points) to 98 s (16 k-points) on 16 vCPUs (AMD EPYC), summing to 13 min.", "r²SCAN single point, 2 runs (12 atoms): 5 s (32 k-points) and 6 s (128 k-points) on 4 vCPUs (AMD EPYC).", "r²SCAN relaxation in a fixed cell, 2 runs (95 atoms, 4 k-points, spin-polarised): 3.0 min (18 steps) and 3.3 min (17 steps) on 16 vCPUs (Intel Xeon).", "r²SCAN relaxation in a fixed cell (96 atoms, 4 k-points, 5 steps): 1.7 min on 4 vCPUs (Intel Xeon).", "r²SCAN single point, 4 runs (95 atoms, 4 k-points, spin-polarised): 89 s to 5.6 min each on 4 vCPUs (Intel Xeon), summing to 15 min.", "r²SCAN single point (95 atoms, 16 k-points, spin-polarised): 3.8 min on 16 vCPUs (Intel Xeon).", "Together these used 14 vCPU-hours.", "Its runs, timed or not, include those on the perfect crystal, but not any shared ones behind its element's energy."]}}